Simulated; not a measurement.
{"formula": "Sr4RhGa", "space_group": "C2/c", "property": "plasma frequency and Fermi velocity", "method": {"name": "r²SCAN", "program": "The DFT code and BoltzTraP2 26.3.1", "known_error": "In our tests on 28 metals, its plasma frequencies missed the measured ones by 13% in the median and were mostly too high, most of all in the magnets Fe and FeSn, at 1.7 and 2.6 times the measured."}, "notes": ["BoltzTraP2 interpolated the bands from 1048 irreducible k-points. The sums over the Fermi surface are at 300 K, without spin–orbit coupling. The plasma frequency is Drude's, unscreened. All electrons are taken to have one mean free path λ, which isn't calculated. Correlations that make electrons heavier are left out.", "These are the figures of the magnetic order that is given, and can change much with that order."], "caution": "The crystal's structure or ground state is in some doubt; see the notes after the results.", "structure": {"cell": {"a": 9.795, "b": 14.404, "c": 6.792, "beta": 119.3}, "sites": [["Sr", "8f", 0.1187, 0.1703, 0.0799], ["Sr", "8f", 0.2101, 0.4373, 0.2927], ["Rh", "4e", 0, 0.0023, 0.25], ["Ga", "4e", 0, 0.6351, 0.25]], "relaxed_in": "r²SCAN", "starting_structure": "a calculated one from the Alexandria database"}, "values": {"plasma_frequency_eV": 1.7, "rms_fermi_velocity_1e5_m_per_s": 3.08, "resistivity_times_mean_free_path_1e-16_ohm_m2": 58.8, "lowest_plasma_frequency_eV": 1.46, "highest_plasma_frequency_eV": 2.06, "resistivity_times_mean_free_path_along_best_axis_1e-16_ohm_m2": 43.3, "resistivity_times_mean_free_path_along_worst_axis_1e-16_ohm_m2": 72.9, "spin_polarisation_of_current_percent": -2}, "ground_state": {"method": "r²SCAN", "program": "dft", "energy_above_hull_meV_per_atom": 92, "magnetic_order": "ferromagnetic", "kind_of_order_is_decided_in_this_method": false}, "notes_on_the_results": {"notes": ["The plasma frequency is 2.06 eV at 3° from c, 1.52 along b and 1.46 at 3° from the normal to the bc plane, with a root mean square of 1.70.", "The resistivity times λ is 43.3 × 10⁻¹⁶ Ω m² at 4° from c, 70.5 along b and 72.9 at 4° from the normal to the bc plane, with a harmonic mean of 58.8.", "The mean plasma frequency is 1.19 eV for the majority spin and 1.21 eV for the minority spin, which add in squares. In these sums the two spins have 0.26 and 0.14 states per eV and atom, with root-mean-square velocities of 2.68 and 3.71 × 10⁵ m/s. With one relaxation time, the current's spin polarisation is 2%, in favour of the minority spin.", "The remaining notes are on the crystal's structure and ground state.", "The magnetic order is undecided, since the lowest states are too close to rank with confidence. DFT often gives a metal weak moments that the real one lacks, so this one's may not be real."]}, "run_times": {"this_property": ["r²SCAN single point with band energies, 8 runs (12 atoms, 240 k-points, spin-polarised): from 76 s (bands at 320 k-points) to 3.2 min (bands at 524 k-points) on 16 vCPUs, summing to 15 min.", "BoltzTraP2, band interpolation and Boltzmann transport, 4 runs (12 atoms, 14 bands): from 3 s (64 irreducible k-points) to 7 s (1,048 irreducible k-points) on 4 vCPUs, summing to 17 s.", "Together these used 4.1 vCPU-hours."]}}